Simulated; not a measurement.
{"formula": "Na3CrSiO4(CO3)", "space_group": "P2_1/m", "property": "electric field gradients and quadrupole couplings", "method": {"name": "r²SCAN+U (U = 1 eV on Cr)", "program": "dft", "known_error": "In our tests on 74 crystals, none a known magnet or with a U, 83 quadrupole couplings lay typically 10% from the measured ones, but small ones can be far off, and in four salts with nearly degenerate d orbitals Fe's Mössbauer splittings were mostly 1.6 to 3 times too large."}, "notes": ["The gradients are for atoms at rest. Vzz is the tensor's principal value of largest size. A coupling is the size of eQVzz/h, for the isotope's tabulated quadrupole moment Q (Stone, IAEA, INDC(NDS)-0833, 2021). A site's number counts its element's sites in the structure's order.", "The gradients are those of the magnetic state, whose order, uneven filling of the orbitals or slight distortion can give a site a gradient or an asymmetry that the structure's symmetry forbids. Where it makes a site's atoms differ, the largest is given. An NQR line leaves out the hyperfine field of that order, which would split it.", "The remaining notes are on the crystal's structure and ground state.", "In our tests on oxides, the gap in r²SCAN with a U missed measured ones by 0.5 eV on average, and was about as often too wide as too narrow.", "r²SCAN+U can choose the wrong magnetic order, or give one to a crystal that really has none."], "caution": "Some of these results are doubtful; see the notes after them.", "structure": {"cell": {"a": 5.162, "b": 6.544, "c": 8.801, "beta": 91.79}, "sites": [["Na", "2e", 0.2227, 0.25, 0.0886], ["Na", "4f", 0.2614, 0.5156, 0.7213], ["Cr", "2e", 0.7853, 0.25, 0.6602], ["Si", "2e", 0.2827, 0.25, 0.4214], ["C", "2e", 0.7132, 0.25, 0.9391], ["O", "2e", 0.1244, 0.25, 0.5771], ["O", "2e", 0.5181, 0.25, 0.8428], ["O", "2e", 0.5937, 0.25, 0.466], ["O", "2e", 0.6843, 0.25, 0.0817], ["O", "2e", 0.9408, 0.25, 0.8813], ["O", "4f", 0.2161, 0.0525, 0.3133]], "relaxed_in": "r²SCAN+U (U = 1 eV on Cr)", "starting_structure": "a calculated one from the Materials Project"}, "values": {"sites": {"Na1": {"Vzz_1e21_V_per_m2": -1.6, "asymmetry": 0.79, "Vzz_axis": "at 17° to its shortest bond (to O)", "isotope": "23Na", "quadrupole_coupling_size_MHz": 4.03, "highest_NQR_line_MHz": 2.22}, "Na2": {"Vzz_1e21_V_per_m2": -1.03, "asymmetry": 0.32, "Vzz_axis": "towards a neighbouring O", "isotope": "23Na", "quadrupole_coupling_size_MHz": 2.59, "highest_NQR_line_MHz": 1.32}, "Cr": {"Vzz_1e21_V_per_m2": -2.66, "asymmetry": 0.85, "isotope": "53Cr", "quadrupole_coupling_size_MHz": 9.66, "highest_NQR_line_MHz": 5.38}, "Si": {"Vzz_1e21_V_per_m2": 0.35, "asymmetry": 0.86}, "C": {"Vzz_1e21_V_per_m2": 2.89, "asymmetry": 0.14}, "O1": {"Vzz_1e21_V_per_m2": 7.02, "asymmetry": 0.35, "isotope": "17O", "quadrupole_coupling_size_MHz": 4.35, "highest_NQR_line_MHz": 1.27}, "O2": {"Vzz_1e21_V_per_m2": 11.2, "asymmetry": 0.41, "isotope": "17O", "quadrupole_coupling_size_MHz": 6.95, "highest_NQR_line_MHz": 2.02}, "O3": {"Vzz_1e21_V_per_m2": 6.13, "asymmetry": 0.7, "isotope": "17O", "quadrupole_coupling_size_MHz": 3.79, "highest_NQR_line_MHz": 1.05}, "O4": {"Vzz_1e21_V_per_m2": 11.6, "asymmetry": 0.98, "isotope": "17O", "quadrupole_coupling_size_MHz": 7.17, "highest_NQR_line_MHz": 1.9}, "O5": {"Vzz_1e21_V_per_m2": 10.9, "asymmetry": 0.43, "isotope": "17O", "quadrupole_coupling_size_MHz": 6.77, "highest_NQR_line_MHz": 1.97}, "O6": {"Vzz_1e21_V_per_m2": 5.78, "asymmetry": 0.27, "isotope": "17O", "quadrupole_coupling_size_MHz": 3.58, "highest_NQR_line_MHz": 1.06}}}, "ground_state": {"method": "r²SCAN+U", "program": "dft", "energy_above_hull_meV_per_atom": 16, "magnetic_order": "antiferromagnetic"}, "notes_on_the_results": {"notes": ["Where the asymmetry is near 1, Vzz's sign and axis say little."]}, "run_times": {"this_property": ["r²SCAN+U single point with electric field gradients (52 atoms, 72 k-points, spin-polarised): 56 s on 16 vCPUs (Intel Xeon)."]}}